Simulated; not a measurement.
{"property": "migration barrier, by several methods", "host": "ZnSe", "host_structure": "zinc-blende", "defect": "interstitial H", "charge": 1, "unpaired_electrons": 0, "definition": "The highest point of the lowest path that was found on which the guest can travel without end in at least one direction, counted from the defect's lowest form (a form is a relaxed local minimum), at a fixed charge and spin. As for diffusion in equilibrium, the path needn't pass through that form, though a guest that starts there has to get out of it first. The guest may take a host atom's site while that atom stays beside it (within 3.3 Å for the lowest form, unless the path has a lower one, and about 4.7 Å on the way, or 0.3 Å more in the larger cell). It leaves out the energy to form the defect, and any trapping at others. That path is r²SCAN's, for travel in all three dimensions. A rough first look in r²SCAN tried the charges +1 and −1. This one was taken as the lowest of those over part of the gap. It needn't be the stable one at a given Fermi level.", "in_every_method": "The structures are r²SCAN's, in fixed supercells on the host's r²SCAN lattice, and the other methods' values are at those. A method shares the doubts of those that it builds on. There is no zero-point, thermal or spin–orbit term, and the two functionals have no added dispersion term. The values are for supercells with no spin polarisation, and a state with opposite moments on two parts of the defect can be lower. A charged cell has a uniform background, and no correction, which would nearly cancel in a barrier.", "check_against_measurements": "Only the two functionals were set against measurements of anything like this defect. The search can miss a lower form or path, which no later method would mend, and a measured barrier can include trapping or be along a harder direction.", "methods": [{"method": "r²SCAN", "program": "dft", "how": "Plane-wave PAW DFT, on the host's r²SCAN lattice, with the supercell fixed and all atoms free. Forms were relaxed from many starts and joined by climbing-image elastic bands, in r²SCAN at 420 eV, in 64 sites with 2×2×2 k-points. The search then went on from its low forms and hops in 128 sites with one mean-value k-point. In all it took 76 relaxations and 32 bands in r²SCAN. r²SCAN's barrier is from single points on the deciding structures, at 520 eV with 2×2×2 k-points. Those runs were made earlier, and aren't among the times below.", "known_error": "It missed 10 loosely measured barriers of interstitials, most in nitrides, by 0.43 eV on average (at worst 1.15 too low).", "barrier_eV": 0.54}, {"method": "HSE06", "program": "dft", "how": "r²SCAN's value, plus the change from r²SCAN to HSE06 in self-consistent single points, in 64 sites at 520 eV with 2×2×2 k-points.", "known_error": "With its own structures it did about as well as r²SCAN on those.", "barrier_eV": 0.55}, {"method": "RPA+ on r²SCAN's orbitals", "program": "dft", "how": "r²SCAN's value, plus the change from r²SCAN to exact exchange with random-phase correlation and a local short-range correction, evaluated once on r²SCAN's orbitals. That is for the whole cell of 64 sites at 500 eV, without the cores' correlation, at the one k-point (½, ½, 0).", "known_error": "It wasn't checked on this sort of defect, and was no nearer than r²SCAN to other guests' measured barriers. Another k-point moved its change by up to 0.24 eV in a test with a small gap, and by 0.03 or less in four others.", "barrier_eV": 0.6, "each_run_with_its_scf": ["36.6 minutes on 32 vCPUs, with 25 GiB", "29.2 minutes on 32 vCPUs, with 25 GiB"]}, {"method": "RPA+ on HSE06's orbitals", "program": "dft", "how": "HSE06's value, plus the change from HSE06 to exact exchange with random-phase correlation and a local short-range correction, evaluated once on HSE06's orbitals. That is for the whole cell of 64 sites at 500 eV, without the cores' correlation, at the one k-point (½, ½, 0).", "known_error": "It wasn't checked on this sort of defect, and was no nearer than r²SCAN to other guests' measured barriers. Other k-points moved its change by up to 0.05 eV in five hops in Si and Ge.", "barrier_eV": 0.61, "each_run_with_its_scf": ["46.0 minutes on 32 vCPUs, with 32 GiB", "38.9 minutes on 32 vCPUs, with 32 GiB"]}, {"method": "CCSD(T) embedded in RPA+", "program": "dft", "how": "The value in RPA+ on HSE06's orbitals, plus the change when coupled cluster with singles, doubles and perturbative triples replaces it for 46 electrons on and around 1 H, 2 Se and 1 Zn, in the same cell and at the same k-point. It keeps about 8 to 11 virtual natural orbitals for each occupied one, with an MP2 correction for more. The rest of the crystal stays in RPA+.", "known_error": "It wasn't checked on this sort of defect, and was no nearer than r²SCAN to other guests' measured barriers. A larger region or more virtual orbitals moved it by up to 0.03 eV in five simple closed-shell hops.", "barrier_eV": 0.61, "each_run_with_its_scf_and_rpa": ["88.0 minutes on 32 vCPUs, with 39 GiB", "83.8 minutes on 32 vCPUs, with 39 GiB"]}], "warnings_in_those_runs": {"correlation_precision": "With these settings, the correlated method runs partly below double precision."}, "structures": {"about": "r²SCAN's places in the smaller cell, in Å, of the atoms near the change, at the minimum and then at the saddle, where like atoms are paired by nearness. The saddle needn't lie beside the minimum, so the arrows needn't show a single hop, and an atom's periodic image may be nearer to the guest than the place that is shown. A star marks CCSD(T)'s region.", "unit_cell_ang": [[5.666, 0.0, 0.0], [0.0, 5.666, 0.0], [0.0, 0.0, 5.666]], "supercell_ang": [[0.0, -11.332, 0.0], [-11.332, 0.0, 0.0], [0.0, 0.0, -11.332]], "atoms": ["H* 0.00 0.00 0.00 → 0.73 0.79 0.77", "Se* 0.84 -0.84 -0.86 → 0.66 -0.51 -0.53", "Se* 0.65 2.25 2.22 → 0.66 2.09 2.07", "Zn* -1.21 1.21 1.18 → -1.22 0.79 0.77", "Zn 2.04 0.77 3.63 → 2.08 0.74 3.62", "Zn 2.15 -2.15 0.85 → 2.08 -2.06 0.82", "Zn 2.04 3.66 0.74 → 2.08 3.64 0.72", "Zn 2.14 0.87 -2.17 → 2.08 0.84 -2.08", "Zn -0.87 -2.15 -2.17 → -0.87 -2.06 -2.08", "Se -2.25 -0.65 2.22 → -2.30 -0.69 2.25", "Se -2.25 2.25 -0.68 → -2.30 2.27 -0.72"]}, "run_times": ["r²SCAN single point, in the DFT code, 2 runs (65 atoms): 35 to 41 s each on 16 vCPUs (AMD EPYC).", "HSE06 single point, in the DFT code, 2 runs (65 atoms): 171 to 191 s each on 16 vCPUs (AMD EPYC).", "RPA+ single point on r²SCAN's orbitals, in the DFT code, 2 runs (65 atoms): 1,754 to 2,200 s each on 32 vCPUs (AMD EPYC).", "RPA+ single point on HSE06's orbitals, in the DFT code, 2 runs (65 atoms): 2,332 to 2,761 s each on 32 vCPUs (AMD EPYC).", "CCSD(T) within RPA+ single point on HSE06's orbitals, in the DFT code, 2 runs (65 atoms): 5,030 to 5,279 s each on 32 vCPUs (AMD EPYC)."]}